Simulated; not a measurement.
{"material": "amorphous La₅₆Si₄₄ oxynitride with 11% N", "family": "silicate, aluminate and oxynitride glasses", "design": {"Al": 0, "Mg": 0, "Sr": 0, "La": 56, "Y": 0, "Sc": 0, "Ta": 0, "Ti": 0, "nitrogen": 11}, "nominal_atomic_percent": {"La": 21.29, "Si": 16.73, "O": 55.16, "N": 6.82}, "method": "A learned potential (a NEP fitted to r²SCAN) cooled 16 melts of about 401 atoms from 3673 K at 7 K/ps in LAMMPS. Anions were kept from pairing in the melts, and any percentage of N in the name is of the anions. The densities and neighbours are the potential's, at 300 K, over the 16 that stayed amorphous. The mean coordination counts the anions around a cation, which lie within 3.2 Å of La and 2.1 Å of Si, or 0.1 Å more for nitrogen. The neighbours are counted in the same way. The rest are means over small cells, which the potential quenched faster. r²SCAN in the DFT code relaxed the atoms without spin, in a cell whose volume the potential had set, and HSE06 was run on the result. A gap lies between a cell's highest filled and lowest empty levels at Γ, so tail and defect states count. The formation energy is from the elements' crystals and O₂ and N₂ molecules, with no correction. The quench is many orders of magnitude faster than any real melt's, and the glass has no hydrogen or pores, so a deposited film may be denser or lighter. This composition may crystallise, unmix or lose nitrogen when it is really melted.", "check_against_measurements": {"summary": "This method's density was compared with 56 measurements on bulk silicate, aluminate and oxynitride glasses, of which 23 were new after the potential's last refit. It was 4% low on average and 11% low at worst, in the only glass with Ta, and a change between two glasses was off by 3.7% (root mean square). Only one glass had Ti, and every one with nitrogen also had Mg, Sr, Sc, Y or La. The number density is the same quantity over the known mean mass, so it has the same errors. No deposited film was compared, and nor was any gap, formation energy or coordination number.", "properties": {"density": {"bar": "met", "least_change_taken_as_resolved": "8%"}, "number density": {"bar": "met", "least_change_taken_as_resolved": "8%"}}}, "density_g_per_cm3": {"mean": 4.909, "standard_error": 0.011}, "atoms_per_nm3": {"mean": 67.095, "standard_error": 0.144}, "mean_coordination": {"mean": 5.83, "standard_error": 0.011}, "formation_energy_ev_per_atom": {"mean": -3.189, "standard_error": 0.012}, "r2scan_gap_ev": {"mean": 3.694, "standard_error": 0.07}, "hse06_gap_ev": {"mean": 4.695, "standard_error": 0.092}, "each_glass_density_g_per_cm3": [4.883, 4.843, 4.876, 4.921, 4.905, 4.918, 4.913, 4.987, 4.902, 4.896, 4.866, 4.937, 4.842, 4.917, 4.924, 5.008], "neighbours": {"La": {"O": {"number": 6.606, "distance_angstrom": 2.572}, "N": {"number": 0.662, "distance_angstrom": 2.69}}, "Si": {"O": {"number": 3.216, "distance_angstrom": 1.646}, "N": {"number": 0.784, "distance_angstrom": 1.707}}}, "small_cells": {"asked": 6, "relaxed": 6, "with_hse06": 6, "whose_relaxation_ended_early": 0, "with_crystalline_order": 0}, "run_times": ["a learned potential's quench at 7 K/ps in LAMMPS, 4 melts to a run, 4 runs (400 to 402 atoms): 2,734 to 4,361 s each on 4 vCPUs (AMD EPYC).", "a learned potential's quench of 6 small cells in LAMMPS (79 atoms): 230 s on 4 vCPUs (AMD EPYC).", "r²SCAN relaxation, 6 runs (79 to 84 atoms): 66 to 125 s each on 16 vCPUs (Intel Xeon).", "r²SCAN single point, 6 runs (79 to 84 atoms): 8 to 15 s each on 16 vCPUs (Intel Xeon).", "HSE06 single point, 6 runs (79 to 84 atoms): 17 to 55 s each on 16 vCPUs (AMD EPYC, Intel Xeon)."]}